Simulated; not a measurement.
{"pair": "F–Lu", "atomic_numbers": [9, 71], "series": ["Short-range repulsion between F and another atom", "Short-range repulsion between Lu and another atom"], "about": "The energy of two neutral atoms as they're pushed together, over that of the separate atoms in the same method. It sets how an ion scatters and slows in plasma etching, sputtering and implantation. Each value is that of the lowest electronic state found with the nuclei at rest. A real collision can be too fast to stay in that state, and can eject electrons, and in a solid the neighbours change the last few eV.", "method": "All-electron calculations in PySCF, spin-unrestricted, with scalar relativity (spin-free X2C), Gaussian nuclei, density fitting and no spin–orbit coupling. The basis is Dyall's uncontracted all-electron triple-zeta one, to which we added even-tempered diffuse functions, and d and f functions in its gaps. It has no counterpoise correction. Of the functionals, r²SCAN is the main one, and only ωB97M-V has a term for dispersion.", "search": "At each distance r²SCAN searched the spins and the numbers of filled σ, π, δ and φ orbitals, in the like double-zeta basis, with real orbitals and the symmetry C2v. It moved one electron at a time, tried the neighbouring distances' configurations and orbitals, and tried opposite spins on the two atoms. The other methods ranked up to twelve of its configurations within 2 eV of its lowest, in that basis. Its own lowest few and each of theirs were then run in the triple-zeta basis, where each method gives its lowest. They all start from r²SCAN's orbitals, so they can miss a state that it puts higher or lacks, as where Hartree–Fock would part the two spins further, or slide into another of the same symmetry. No solution's stability was tested, so one may be a saddle point, and too high. For each free atom, up to eight within 2 eV were run in every method. A d-block atom was also run from every high-spin filling of its s and d orbitals, and of their hybrids. Under about 100 eV, Hartree–Fock then made a like search of its own for the pair, and gives the lower of its two results. MP2 and CCSD(T) weren't run on that search's states.", "correlated_methods": "CCSD(T) is unrestricted MP2 in the triple-zeta basis, plus the difference between CCSD(T) and MP2 in the double-zeta one, without its highest empty orbitals. For the pair it's the lowest over the configurations that are lowest in r²SCAN, ωB97M-V or MP2. A run with an amplitude over 0.6 has broken down, and isn't counted, for the pair or for an atom. CCSD(T) also needs the same Hartree–Fock determinant in both bases. So under 100 eV it isn't given where a jump in the difference between their MP2 correlation energies suggests otherwise, as at about 0.2% of points. MP2 and CCSD(T) correlate the outer 32 of the 80 electrons, and are given only at distances where a gap still lies between those and the rest. In MP2 tests of four heavy pairs that freeze shallow shells, that raised the repulsion by up to 4% at 20 to 110 eV, and by up to 16% at a few eV.", "formulas": "ZBL, Kr–C and Molière aren't calculations of this pair. They're the general screened Coulomb formulas that simulators of sputtering and implantation use, with the last two on Firsov's screening length, as in SDTrimSP's manual (Mutzke et al., report IPP 2019-02).", "numerical_checks": "A sample of 89 pairs was searched again, about twice as widely. Atoms with open d shells are the hardest to search, and there is one such atom in 39 of those pairs, and two in 14. Of the sample's 1845 distances, the second search was over 0.05 eV lower at 5 (at worst by 0.08 eV, for Mg–La at 2.2 Å, or 4% of its energy of 2.11 eV), and the first at 4 (at worst by 0.12 eV, for Br–Zr at 2 Å, or 7.1% of its energy of -1.67 eV). At 24 test geometries of 12 pairs, a much finer grid, exact integrals on the same density, and dropping fewer nearly dependent functions each moved r²SCAN's repulsion by at most 0.004 eV, and at most 0.7%.", "lab_check": "This sort of pair hasn't been checked against measurements, which we have only for pairs of noble gases. Pairs of noble gases missed our check against 26 curves of 14 pairs, which were fitted to the scattering of fast beams between 1954 and 1974, and mostly come from one review (Leonas, Sov. Phys. Usp. 15, 266 (1973)). At the middles of those curves, from 0.4 to 78 eV, r²SCAN's closest approach is off by a mean 5.4% (the mark was 5%, the signed mean is +3.7% and the worst 13%), CCSD(T)'s by 5.4% and the ZBL formula's by 9.7%. In its changes between pairs, of a mean 0.61 Å, r²SCAN is off by 21% (the mark was a third), with the right sign in 219 of the 222 over 0.1 Å.", "free_atoms_in_r²SCAN": {"F": {"spin": 1, "highest_filled_level_eV": -10.77}, "Lu": {"spin": 1, "highest_filled_level_eV": -2.62}}, "energies_eV": [{"distance_Å": 0.2, "r²SCAN": 10046.1, "LDA": 10038.0, "PBE0": 10043.8, "ωB97M-V": 10046.1, "Hartree–Fock": 10037.8, "MP2": 10041.2, "CCSD(T)": 10040.4, "ZBL": 11166.5, "Kr–C": 10543.2, "Molière": 10290.5}, {"distance_Å": 0.25, "r²SCAN": 6134.8, "LDA": 6127.5, "PBE0": 6133.6, "ωB97M-V": 6136.3, "Hartree–Fock": 6129.6, "MP2": 6131.8, "CCSD(T)": 6131.3, "ZBL": 6861.4, "Kr–C": 6490.8, "Molière": 6504.7}, {"distance_Å": 0.3, "r²SCAN": 3972.5, "LDA": 3965.6, "PBE0": 3971.9, "ωB97M-V": 3974.8, "Hartree–Fock": 3971.3, "MP2": 3971.2, "CCSD(T)": 3971.5, "ZBL": 4464.3, "Kr–C": 4230.5, "Molière": 4393.1}, {"distance_Å": 0.35, "r²SCAN": 2642.9, "LDA": 2636.9, "PBE0": 2642.6, "ωB97M-V": 2644.9, "Hartree–Fock": 2642.9, "MP2": 2640.0, "CCSD(T)": 2641.4, "ZBL": 3030.6, "Kr–C": 2871.6, "Molière": 3104.9}, {"distance_Å": 0.4, "r²SCAN": 1810.5, "LDA": 1805.6, "PBE0": 1810.3, "ωB97M-V": 1812.5, "Hartree–Fock": 1810.1, "MP2": 1807.5, "CCSD(T)": 1808.7, "ZBL": 2126.9, "Kr–C": 2010.6, "Molière": 2265.5}, {"distance_Å": 0.45, "r²SCAN": 1279.5, "LDA": 1275.1, "PBE0": 1279.4, "ωB97M-V": 1281.1, "Hartree–Fock": 1279.4, "MP2": 1276.5, "CCSD(T)": 1277.6, "ZBL": 1533.1, "Kr–C": 1443.3, "Molière": 1691.5}, {"distance_Å": 0.5, "r²SCAN": 926.7, "LDA": 922.5, "PBE0": 926.7, "ωB97M-V": 928.2, "Hartree–Fock": 927.5, "MP2": 924.0, "CCSD(T)": 925.3, "ZBL": 1129.6, "Kr–C": 1057.7, "Molière": 1284.5}, {"distance_Å": 0.6, "r²SCAN": 502.8, "LDA": 499.3, "PBE0": 503.0, "ωB97M-V": 504.4, "Hartree–Fock": 505.2, "MP2": 500.6, "CCSD(T)": 502.2, "ZBL": 645.7, "Kr–C": 597.2, "Molière": 767.8}, {"distance_Å": 0.7, "r²SCAN": 277.5, "LDA": 274.7, "PBE0": 278.0, "ωB97M-V": 279.1, "Hartree–Fock": 280.7, "MP2": 275.5, "CCSD(T)": 277.4, "ZBL": 388.8, "Kr–C": 355.1, "Molière": 474.3}, {"distance_Å": 0.8, "r²SCAN": 156.9, "LDA": 154.5, "PBE0": 157.4, "ωB97M-V": 158.2, "Hartree–Fock": 159.8, "MP2": 155.1, "CCSD(T)": 156.9, "ZBL": 243.4, "Kr–C": 219.5, "Molière": 299.6}, {"distance_Å": 0.9, "r²SCAN": 90.83, "LDA": 88.77, "PBE0": 91.32, "ωB97M-V": 92.05, "Hartree–Fock": 93.88, "MP2": 89.45, "CCSD(T)": 91.17, "ZBL": 157.0, "Kr–C": 139.8, "Molière": 192.3}, {"distance_Å": 1.0, "r²SCAN": 53.44, "LDA": 51.28, "PBE0": 53.67, "ωB97M-V": 53.99, "Hartree–Fock": 56.16, "MP2": 52.31, "CCSD(T)": 53.5, "ZBL": 103.7, "Kr–C": 91.01, "Molière": 125.1}, {"distance_Å": 1.1, "r²SCAN": 30.53, "LDA": 28.51, "PBE0": 30.77, "ωB97M-V": 31.03, "Hartree–Fock": 33.35, "MP2": 29.73, "CCSD(T)": 30.78, "ZBL": 69.99, "Kr–C": 60.28, "Molière": 82.16}, {"distance_Å": 1.2, "r²SCAN": 16.07, "LDA": 14.17, "PBE0": 16.29, "ωB97M-V": 16.51, "Hartree–Fock": 18.9, "MP2": 15.47, "CCSD(T)": 16.4, "ZBL": 48.09, "Kr–C": 40.45, "Molière": 54.43}, {"distance_Å": 1.3, "r²SCAN": 6.71, "LDA": 4.922, "PBE0": 6.901, "ωB97M-V": 7.052, "Hartree–Fock": 9.406, "MP2": 6.207, "CCSD(T)": 7.017, "ZBL": 33.59, "Kr–C": 27.43, "Molière": 36.3}, {"distance_Å": 1.4, "r²SCAN": 0.678, "LDA": -0.979, "PBE0": 0.84, "ωB97M-V": 0.926, "Hartree–Fock": 3.154, "MP2": 0.232, "CCSD(T)": 0.907, "ZBL": 23.81, "Kr–C": 18.76, "Molière": 24.36}, {"distance_Å": 1.5, "r²SCAN": -3.095, "LDA": -4.626, "PBE0": -2.961, "ωB97M-V": -2.94, "Hartree–Fock": -0.858, "MP2": -3.518, "CCSD(T)": -2.971, "ZBL": 17.12, "Kr–C": 12.91, "Molière": 16.43}, {"distance_Å": 1.6, "r²SCAN": -5.341, "LDA": -6.759, "PBE0": -5.232, "ωB97M-V": -5.271, "Hartree–Fock": -3.325, "MP2": -5.758, "CCSD(T)": -5.319, "ZBL": 12.46, "Kr–C": 8.937, "Molière": 11.13}], "closest_approach": {"about": "The turning point of a head-on collision with that energy in the centre-of-mass frame, by interpolating each method's energies.", "values": [{"energy_eV": 1, "distance_Å": {"r²SCAN": 1.393, "LDA": 1.361, "PBE0": 1.397, "ωB97M-V": 1.398, "Hartree–Fock": 1.448, "MP2": 1.384, "CCSD(T)": 1.398, "ZBL": 2.534, "Kr–C": 2.218, "Molière": 2.238}, "formulas'_errors_in_%_of_r²SCAN's_distance": {"ZBL": 81.9, "Kr–C": 59.2, "Molière": 60.7}, "of_the_methods_but_Hartree–Fock": {"spread_in_%_of_r²SCAN's_distance": 2.7, "against_ZBL": "all stop the atoms closer together"}}, {"energy_eV": 3, "distance_Å": {"r²SCAN": 1.356, "LDA": 1.328, "PBE0": 1.359, "ωB97M-V": 1.361, "Hartree–Fock": 1.403, "MP2": 1.348, "CCSD(T)": 1.36, "ZBL": 2.098, "Kr–C": 1.904, "Molière": 1.944}, "formulas'_errors_in_%_of_r²SCAN's_distance": {"ZBL": 54.7, "Kr–C": 40.4, "Molière": 43.4}, "of_the_methods_but_Hartree–Fock": {"spread_in_%_of_r²SCAN's_distance": 2.4, "against_ZBL": "all stop the atoms closer together"}}, {"energy_eV": 10, "distance_Å": {"r²SCAN": 1.26, "LDA": 1.24, "PBE0": 1.262, "ωB97M-V": 1.264, "Hartree–Fock": 1.292, "MP2": 1.254, "CCSD(T)": 1.263, "ZBL": 1.672, "Kr–C": 1.569, "Molière": 1.628}, "formulas'_errors_in_%_of_r²SCAN's_distance": {"ZBL": 32.7, "Kr–C": 24.6, "Molière": 29.2}, "of_the_methods_but_Hartree–Fock": {"spread_in_%_of_r²SCAN's_distance": 1.9, "against_ZBL": "all stop the atoms closer together"}}, {"energy_eV": 30, "distance_Å": {"r²SCAN": 1.103, "LDA": 1.092, "PBE0": 1.104, "ωB97M-V": 1.106, "Hartree–Fock": 1.12, "MP2": 1.099, "CCSD(T)": 1.104, "ZBL": 1.332, "Kr–C": 1.277, "Molière": 1.348}, "formulas'_errors_in_%_of_r²SCAN's_distance": {"ZBL": 20.8, "Kr–C": 15.8, "Molière": 22.2}, "of_the_methods_but_Hartree–Fock": {"spread_in_%_of_r²SCAN's_distance": 1.3, "against_ZBL": "all stop the atoms closer together"}}, {"energy_eV": 100, "distance_Å": {"r²SCAN": 0.882, "LDA": 0.878, "PBE0": 0.883, "ωB97M-V": 0.885, "Hartree–Fock": 0.888, "MP2": 0.879, "CCSD(T)": 0.883, "ZBL": 1.009, "Kr–C": 0.978, "Molière": 1.053}, "formulas'_errors_in_%_of_r²SCAN's_distance": {"ZBL": 14.4, "Kr–C": 10.8, "Molière": 19.4}, "of_the_methods_but_Hartree–Fock": {"spread_in_%_of_r²SCAN's_distance": 0.7, "against_ZBL": "all stop the atoms closer together"}}, {"energy_eV": 300, "distance_Å": {"r²SCAN": 0.687, "LDA": 0.685, "PBE0": 0.687, "ωB97M-V": 0.688, "Hartree–Fock": 0.688, "MP2": 0.685, "CCSD(T)": 0.687, "ZBL": 0.754, "Kr–C": 0.734, "Molière": 0.8}, "formulas'_errors_in_%_of_r²SCAN's_distance": {"ZBL": 9.9, "Kr–C": 6.9, "Molière": 16.5}, "of_the_methods_but_Hartree–Fock": {"spread_in_%_of_r²SCAN's_distance": 0.4, "against_ZBL": "all stop the atoms closer together"}}, {"energy_eV": 1000, "distance_Å": {"r²SCAN": 0.488, "LDA": 0.4874, "PBE0": 0.488, "ωB97M-V": 0.4883, "Hartree–Fock": 0.4881, "MP2": 0.4876, "CCSD(T)": 0.4878, "ZBL": 0.521, "Kr–C": 0.509, "Molière": 0.548}, "formulas'_errors_in_%_of_r²SCAN's_distance": {"ZBL": 6.7, "Kr–C": 4.4, "Molière": 12.2}, "of_the_methods_but_Hartree–Fock": {"spread_in_%_of_r²SCAN's_distance": 0.2, "against_ZBL": "all stop the atoms closer together"}}, {"energy_eV": 3000, "distance_Å": {"r²SCAN": 0.3341, "LDA": 0.3338, "PBE0": 0.334, "ωB97M-V": 0.3341, "Hartree–Fock": 0.334, "MP2": 0.3339, "CCSD(T)": 0.334, "ZBL": 0.3514, "Kr–C": 0.3441, "Molière": 0.3552}, "formulas'_errors_in_%_of_r²SCAN's_distance": {"ZBL": 5.2, "Kr–C": 3.0, "Molière": 6.3}, "of_the_methods_but_Hartree–Fock": {"spread_in_%_of_r²SCAN's_distance": 0.1, "against_ZBL": "all stop the atoms closer together"}}]}, "momentum_transfer_cross_section": {"about": "The classical scattering integral of 1 − cos θ over the impact area, at that energy in the centre-of-mass frame, by our own quadrature. A calculated curve counts only where it's positive, so the pair's attraction is left out. The nuclear stopping is the energy that the moving atom loses to one at rest, integrated over the impact area, and so is that area times half its loss in a head-on collision. It's for the elements' mean masses, and leaves out electronic stopping.", "values": [{"energy_eV": 100, "area_Å²": {"r²SCAN": 2.87, "LDA": 2.84, "PBE0": 2.88, "ωB97M-V": 2.88, "Hartree–Fock": 2.92, "MP2": 2.85, "CCSD(T)": 2.87, "ZBL": 3.8, "Kr–C": 3.55, "Molière": 4.07}, "formulas'_errors_in_%_of_r²SCAN's_area": {"ZBL": 32.3, "Kr–C": 23.9, "Molière": 41.7}, "nuclear_stopping": {"F on Lu": {"energy_in_the_laboratory_eV": 111, "eV_Å²": {"r²SCAN": 56.2, "ZBL": 74.4}}, "Lu on F": {"energy_in_the_laboratory_eV": 1021, "eV_Å²": {"r²SCAN": 518.0, "ZBL": 685.0}}}}, {"energy_eV": 300, "area_Å²": {"r²SCAN": 1.78, "LDA": 1.77, "PBE0": 1.78, "ωB97M-V": 1.78, "Hartree–Fock": 1.79, "MP2": 1.77, "CCSD(T)": 1.78, "ZBL": 2.19, "Kr–C": 2.07, "Molière": 2.45}, "formulas'_errors_in_%_of_r²SCAN's_area": {"ZBL": 23.3, "Kr–C": 16.7, "Molière": 37.6}, "nuclear_stopping": {"F on Lu": {"energy_in_the_laboratory_eV": 333, "eV_Å²": {"r²SCAN": 104.0, "ZBL": 129.0}}, "Lu on F": {"energy_in_the_laboratory_eV": 3063, "eV_Å²": {"r²SCAN": 962.0, "ZBL": 1190.0}}}}, {"energy_eV": 1000, "area_Å²": {"r²SCAN": 0.948, "LDA": 0.945, "PBE0": 0.948, "ωB97M-V": 0.95, "Hartree–Fock": 0.949, "MP2": 0.946, "CCSD(T)": 0.947, "ZBL": 1.09, "Kr–C": 1.04, "Molière": 1.23}, "formulas'_errors_in_%_of_r²SCAN's_area": {"ZBL": 15.3, "Kr–C": 9.9, "Molière": 29.5}, "nuclear_stopping": {"F on Lu": {"energy_in_the_laboratory_eV": 1109, "eV_Å²": {"r²SCAN": 186.0, "ZBL": 214.0}}, "Lu on F": {"energy_in_the_laboratory_eV": 10210, "eV_Å²": {"r²SCAN": 1710.0, "ZBL": 1970.0}}}}, {"energy_eV": 3000, "area_Å²": {"r²SCAN": 0.468, "LDA": 0.467, "PBE0": 0.468, "ωB97M-V": 0.468, "Hartree–Fock": 0.468, "MP2": 0.467, "CCSD(T)": 0.468, "ZBL": 0.523, "Kr–C": 0.502, "Molière": 0.56}, "formulas'_errors_in_%_of_r²SCAN's_area": {"ZBL": 11.9, "Kr–C": 7.3, "Molière": 19.7}, "nuclear_stopping": {"F on Lu": {"energy_in_the_laboratory_eV": 3326, "eV_Å²": {"r²SCAN": 275.0, "ZBL": 308.0}}, "Lu on F": {"energy_in_the_laboratory_eV": 30629, "eV_Å²": {"r²SCAN": 2530.0, "ZBL": 2830.0}}}}]}, "electronic_states": {"about": "In r²SCAN. The screening is the energy as a share of the bare nuclei's repulsion. The spin is the excess of electrons with one spin over those with the other, or 2S. Where S² is well over S(S + 1), the determinant mixes several spin states, and its spin needn't be the true ground state's. Other methods' spins are given where their lowest configuration's differs. A dipole is positive if the second atom's end is. The next configuration's energy is over the lowest's, and is given only where one that was run lies within 1 eV. It has to differ in its numbers of σ, π, δ or φ electrons, or of doubly filled orbitals.", "values": [{"distance_Å": 0.2, "screening": 0.218, "electrons": "28 σ, 32 π, 16 δ, 4 φ", "spin": 0, "S²": 0.0, "highest_filled_level_eV": -5.93, "dipole_D": 1.22, "starts_tried": 4}, {"distance_Å": 0.25, "screening": 0.167, "electrons": "28 σ, 32 π, 16 δ, 4 φ", "spin": 0, "S²": 0.0, "highest_filled_level_eV": -5.47, "dipole_D": 1.2, "starts_tried": 5}, {"distance_Å": 0.3, "screening": 0.13, "electrons": "28 σ, 32 π, 16 δ, 4 φ", "spin": 0, "S²": 0.0, "highest_filled_level_eV": -4.07, "dipole_D": 0.44, "starts_tried": 10}, {"distance_Å": 0.35, "screening": 0.101, "electrons": "28 σ, 32 π, 16 δ, 4 φ", "spin": 0, "S²": 0.0, "highest_filled_level_eV": -2.66, "dipole_D": -1.42, "spin_in_other_methods": {"Hartree–Fock": 2}, "next_configuration_eV": 0.31, "starts_tried": 15}, {"distance_Å": 0.4, "screening": 0.0787, "electrons": "29 σ, 32 π, 15 δ, 4 φ", "spin": 2, "S²": 2.0, "highest_filled_level_eV": -3.83, "dipole_D": -0.2, "next_configuration_eV": 0.51, "starts_tried": 20}, {"distance_Å": 0.45, "screening": 0.0626, "electrons": "30 σ, 32 π, 14 δ, 4 φ", "spin": 0, "S²": 1.01, "highest_filled_level_eV": -5.09, "dipole_D": 1.11, "spin_in_other_methods": {"LDA": 2, "PBE0": 2, "ωB97M-V": 2, "Hartree–Fock": 2, "MP2": 2, "CCSD(T)": 2}, "next_configuration_eV": 0.62, "starts_tried": 15}, {"distance_Å": 0.5, "screening": 0.0504, "electrons": "30 σ, 32 π, 14 δ, 4 φ", "spin": 0, "S²": 1.01, "highest_filled_level_eV": -5.1, "dipole_D": 1.22, "spin_in_other_methods": {"LDA": 2, "PBE0": 2, "ωB97M-V": 2, "Hartree–Fock": 2, "MP2": 2, "CCSD(T)": 2}, "next_configuration_eV": 0.88, "starts_tried": 15}, {"distance_Å": 0.6, "screening": 0.0328, "electrons": "30 σ, 32 π, 14 δ, 4 φ", "spin": 0, "S²": 1.01, "highest_filled_level_eV": -3.77, "dipole_D": 1.13, "spin_in_other_methods": {"LDA": 2, "PBE0": 2, "ωB97M-V": 2, "Hartree–Fock": 2, "MP2": 2, "CCSD(T)": 2}, "next_configuration_eV": 0.83, "starts_tried": 18}, {"distance_Å": 0.7, "screening": 0.0211, "electrons": "30 σ, 32 π, 14 δ, 4 φ", "spin": 0, "S²": 1.01, "highest_filled_level_eV": -2.73, "dipole_D": 0.79, "spin_in_other_methods": {"LDA": 2, "PBE0": 2, "ωB97M-V": 2, "Hartree–Fock": 2, "MP2": 2, "CCSD(T)": 2}, "next_configuration_eV": 0.75, "starts_tried": 18}, {"distance_Å": 0.8, "screening": 0.0136, "electrons": "31 σ, 32 π, 13 δ, 4 φ", "spin": 2, "S²": 2.01, "highest_filled_level_eV": -2.86, "dipole_D": -4.53, "next_configuration_eV": 0.07, "starts_tried": 21}, {"distance_Å": 0.9, "screening": 0.00888, "electrons": "31 σ, 32 π, 13 δ, 4 φ", "spin": 2, "S²": 2.01, "highest_filled_level_eV": -2.94, "dipole_D": -3.86, "next_configuration_eV": 0.88, "starts_tried": 21}, {"distance_Å": 1.0, "screening": 0.00581, "electrons": "32 σ, 32 π, 12 δ, 4 φ", "spin": 0, "S²": 0.0, "highest_filled_level_eV": -3.42, "dipole_D": -4.55, "next_configuration_eV": 0.26, "starts_tried": 15}, {"distance_Å": 1.1, "screening": 0.00365, "electrons": "32 σ, 32 π, 12 δ, 4 φ", "spin": 0, "S²": 0.0, "highest_filled_level_eV": -3.72, "dipole_D": -3.3, "next_configuration_eV": 0.97, "starts_tried": 12}, {"distance_Å": 1.2, "screening": 0.0021, "electrons": "32 σ, 32 π, 12 δ, 4 φ", "spin": 0, "S²": 0.0, "highest_filled_level_eV": -3.84, "dipole_D": -2.2, "starts_tried": 12}, {"distance_Å": 1.3, "screening": 0.000948, "electrons": "32 σ, 32 π, 12 δ, 4 φ", "spin": 0, "S²": 0.0, "highest_filled_level_eV": -3.92, "dipole_D": -1.33, "starts_tried": 12}, {"distance_Å": 1.4, "screening": 0.000103, "electrons": "32 σ, 32 π, 12 δ, 4 φ", "spin": 0, "S²": 0.0, "highest_filled_level_eV": -4.01, "dipole_D": -0.64, "starts_tried": 12}, {"distance_Å": 1.5, "screening": -0.000504, "electrons": "32 σ, 32 π, 12 δ, 4 φ", "spin": 0, "S²": 0.0, "highest_filled_level_eV": -4.13, "dipole_D": -0.07, "starts_tried": 12}, {"distance_Å": 1.6, "screening": -0.000929, "electrons": "32 σ, 32 π, 12 δ, 4 φ", "spin": 0, "S²": 0.0, "highest_filled_level_eV": -4.25, "dipole_D": 0.46, "starts_tried": 12}]}, "convergence_with_the_basis": [{"distance_Å": 0.35, "r²SCAN_eV": {"double_zeta": 2670.4, "triple_zeta": 2642.9, "quadruple_zeta": 2640.0}, "triple_over_quadruple_in_%": 0.1}, {"distance_Å": 0.7, "r²SCAN_eV": {"double_zeta": 283.5, "triple_zeta": 277.5, "quadruple_zeta": 276.8}, "triple_over_quadruple_in_%": 0.2}, {"distance_Å": 1.1, "r²SCAN_eV": {"double_zeta": 30.9, "triple_zeta": 30.53, "quadruple_zeta": 30.39}, "triple_over_quadruple_in_%": 0.4}, {"distance_Å": 1.3, "r²SCAN_eV": {"double_zeta": 6.742, "triple_zeta": 6.71, "quadruple_zeta": 6.651}, "triple_over_quadruple_in_%": 0.9}], "against_VASP": {"about": "How close VASP's PAW files can come. These are other runs than those above: r²SCAN without spin and with Fermi smearing of 0.3 eV, for the pair and its atoms, so that both codes treat spin and occupations alike. The values are free energies. VASP had its PBE-made files, a cubic box of 11 Å and the stated cutoff. Its error is against PySCF with all electrons, and includes those of its frozen cores, its overlapping spheres, its cutoff and its box, and that of PySCF's basis. The box's reached 3.5% in tests with Cs, at 3 eV. VASP's error is given as a percentage only where the all-electron repulsion is over 3 eV. A null is a run that didn't converge or finish, as VASP's may not where its spheres overlap far.", "values": [{"distance_Å": 0.8, "all_electrons_eV": 156.4, "VASP_eV": {"F and Lu_3 at 400 eV": 200.1, "F and Lu at 400 eV": 259.9, "F_h_GW and Lu at 900 eV": 246.9}, "error_in_%": {"F and Lu_3 at 400 eV": 27.9, "F and Lu at 400 eV": 66.2, "F_h_GW and Lu at 900 eV": 57.8}}, {"distance_Å": 0.9, "all_electrons_eV": 90.44, "VASP_eV": {"F and Lu_3 at 400 eV": 130.1, "F and Lu at 400 eV": 156.0, "F_h_GW and Lu at 900 eV": 154.6}, "error_in_%": {"F and Lu_3 at 400 eV": 43.8, "F and Lu at 400 eV": 72.5, "F_h_GW and Lu at 900 eV": 70.9}}, {"distance_Å": 1.0, "all_electrons_eV": 52.88, "VASP_eV": {"F and Lu_3 at 400 eV": 81.02, "F and Lu at 400 eV": 93.43, "F_h_GW and Lu at 900 eV": 93.62}, "error_in_%": {"F and Lu_3 at 400 eV": 53.2, "F and Lu at 400 eV": 76.7, "F_h_GW and Lu at 900 eV": 77.1}}, {"distance_Å": 1.1, "all_electrons_eV": 30.15, "VASP_eV": {"F and Lu_3 at 400 eV": 47.34, "F and Lu at 400 eV": 53.81, "F_h_GW and Lu at 900 eV": 52.91}, "error_in_%": {"F and Lu_3 at 400 eV": 57.0, "F and Lu at 400 eV": 78.5, "F_h_GW and Lu at 900 eV": 75.5}}, {"distance_Å": 1.2, "all_electrons_eV": 15.73, "VASP_eV": {"F and Lu_3 at 400 eV": 25.49, "F and Lu at 400 eV": 28.29, "F_h_GW and Lu at 900 eV": 26.47}, "error_in_%": {"F and Lu_3 at 400 eV": 62.0, "F and Lu at 400 eV": 79.9, "F_h_GW and Lu at 900 eV": 68.3}}, {"distance_Å": 1.3, "all_electrons_eV": 6.374, "VASP_eV": {"F and Lu_3 at 400 eV": 11.82, "F and Lu at 400 eV": 12.44, "F_h_GW and Lu at 900 eV": 10.69}, "error_in_%": {"F and Lu_3 at 400 eV": 85.5, "F and Lu at 400 eV": 95.1, "F_h_GW and Lu at 900 eV": 67.8}}, {"distance_Å": 1.4, "all_electrons_eV": 0.345, "VASP_eV": {"F and Lu_3 at 400 eV": 3.299, "F and Lu at 400 eV": 3.066, "F_h_GW and Lu at 900 eV": 2.026}}, {"distance_Å": 1.5, "all_electrons_eV": -3.428, "VASP_eV": {"F and Lu_3 at 400 eV": -2.053, "F and Lu at 400 eV": -2.227, "F_h_GW and Lu at 900 eV": -2.663}}, {"distance_Å": 1.6, "all_electrons_eV": -5.675, "VASP_eV": {"F and Lu_3 at 400 eV": -5.271, "F and Lu at 400 eV": -5.112, "F_h_GW and Lu at 900 eV": -5.25}}, {"distance_Å": 1.8, "all_electrons_eV": -7.489, "VASP_eV": {"F and Lu_3 at 400 eV": -7.685, "F and Lu at 400 eV": -7.311, "F_h_GW and Lu at 900 eV": -7.325}}, {"distance_Å": 2.0, "all_electrons_eV": -7.559, "VASP_eV": {"F and Lu_3 at 400 eV": -7.676, "F and Lu at 400 eV": -7.487, "F_h_GW and Lu at 900 eV": -7.486}}]}, "run_times": ["a free atom's levels in PySCF, in r²SCAN and then Hartree–Fock, to choose its frozen core, 2 runs (1 atoms): 3 to 18 s each on 16 vCPUs (AMD EPYC).", "all-electron runs of a free atom in PySCF: a search of its configurations in r²SCAN, and then LDA, PBE0, ωB97M-V, Hartree–Fock, MP2 and CCSD(T), 2 runs (1 atoms): 6 to 193 s each on 16 vCPUs (AMD EPYC).", "all-electron runs of the pair at each distance in PySCF: a search of its configurations in r²SCAN, and then LDA, PBE0, ωB97M-V, Hartree–Fock, MP2 and CCSD(T) (2 atoms): 4,787 s on 32 vCPUs (Intel Xeon).", "a search of the pair's configurations, in all-electron Hartree–Fock in PySCF (2 atoms): 1,157 s on 16 vCPUs (Intel Xeon).", "all-electron runs of a free atom in PySCF, from each high-spin filling of its s and d orbitals: r²SCAN, LDA, PBE0, ωB97M-V, Hartree–Fock, MP2 and CCSD(T) (1 atoms): 280 s on 16 vCPUs (AMD EPYC).", "all-electron r²SCAN single points without spin in PySCF, of the pair and its atoms (2 atoms): 145 s on 16 vCPUs (AMD EPYC)."]}